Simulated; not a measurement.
{"formula": "CrP3O9", "space_group": "Cc", "property": "lattice thermal conductivity", "of": {"temperature_K": 300}, "method": {"name": "harmonic phonons by finite displacements in r²SCAN+U", "program": "Our DFT code for the forces and phonopy 4.13 for the interpolation, with our own scripts for the force constants and sums", "known_error": "In our tests of r²SCAN, 11 of 136 crystals with a measured structure had an imaginary mode, and in 7 crystals whose lowest mode was at 20i to 73i cm⁻¹, VASP's lay within 9 cm⁻¹ of it."}, "notes": ["Wavevectors q are in the reciprocal axes of the conventional cell.", "The remaining notes are on the crystal's structure and ground state.", "In our tests on oxides, the gap in r²SCAN with a U missed measured ones by 0.5 eV on average, and was about as often too wide as too narrow.", "r²SCAN+U can choose the wrong magnetic order, or give one to a crystal that really has none."], "caution": "Some of these results are doubtful; see the notes after them.", "structure": {"cell": {"a": 13.064, "b": 6.427, "c": 9.369, "beta": 126.55}, "sites": [["Cr", "4a", 0, 0.239, 0], ["P", "4a", 0.1358, 0.102, 0.8216], ["P", "4a", 0.2429, 0.4499, 0.7365], ["P", "4a", 0.362, 0.0861, 0.6758], ["O", "4a", 0.0269, 0.1155, 0.8329], ["O", "4a", 0.1181, 0.0358, 0.181], ["O", "4a", 0.1518, 0.4074, 0.0893], ["O", "4a", 0.1664, 0.3284, 0.7918], ["O", "4a", 0.265, 0.05, 0.007], ["O", "4a", 0.2779, 0.2827, 0.647], ["O", "4a", 0.3577, 0.4608, 0.4023], ["O", "4a", 0.3962, 0.029, 0.3368], ["O", "4a", 0.4682, 0.1509, 0.6683]], "relaxed_in": "r²SCAN+U (U = 1 eV on Cr)", "starting_structure": "a calculated one from the Materials Project"}, "values": {"conductivity_W_per_m_K": null}, "ground_state": {"method": "r²SCAN+U", "program": "our DFT code", "energy_above_hull_meV_per_atom": 9, "magnetic_order": "ferromagnetic", "kind_of_order_is_decided_in_this_method": false}, "notes_on_the_results": {"notes": ["No conductivity was calculated, since the Boltzmann equation needs every phonon to be real.", "There are imaginary modes at 1 of the 7 wavevectors that were calculated. The lowest calculated mode is 21i cm⁻¹ at q = (1, 1/5, 0). It has 80% of its kinetic energy on O and 18% on P. O moves furthest. So the crystal would probably distort at 0 K, unless zero-point motion prevents it. Heat can make such a structure stable, which harmonic phonons can't show.", "The remaining notes are on the crystal's structure and ground state.", "The crystal lies 9 meV per atom above another structure of this formula, a measured one (COD 2106239) in space group P2_1/c.", "The magnetic order is undecided, since the lowest states are too close to rank with confidence.", "The gap depends on the order: in r²SCAN+U and on the same k-points, another state, with opposed spins and no net moment, has a gap that is 0.20 eV wider."]}, "run_times": {"this_property": ["Our DFT code, r²SCAN+U single point, 392 runs (spin-polarised): from 9 s (26 atoms, 32 k-points) to 2.0 min (130 atoms, 9 k-points) on 16 vCPUs, summing to 3.7 h.", "Our DFT code, PBEsol+U single point, 2 runs (26 atoms, spin-polarised): 46 s (36 k-points) and 58 s (120 k-points) on 4 vCPUs (Intel Xeon).", "Our DFT code, PBEsol+U relaxation (26 atoms, 36 k-points, spin-polarised, 6 steps): 18 s on 16 vCPUs (Intel Xeon Platinum 8488C).", "Our DFT code, PBEsol+U single point with band energies, 2 runs (26 atoms, 120 k-points, spin-polarised): 61 s (bands at 29 k-points) and 2.3 min (bands at 78 k-points) on 4 vCPUs.", "Our DFT code, PBEsol+U DFPT permittivity and Born charges with their ground state (26 atoms, 36 k-points, spin-polarised): 3.4 min on 16 vCPUs (AMD EPYC).", "phonopy, phonon spectrum and thermal properties from given force constants (26 atoms): 15 s on 4 vCPUs (Intel Xeon).", "phonopy, phonon density of states from given force constants (26 atoms): 6 s on 4 vCPUs (Intel Xeon).", "Together these used 60 vCPU-hours."]}}